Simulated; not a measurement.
{"fragment": "AlH2(CH3)", "formula": "AlCH5", "face": "Al₃Ta(110)", "about": "Part of a network of reactions for the thermal atomic layer deposition of Al3Ta on itself. The slab was cut from the crystal at rev-vdW-DF2's lattice (a = 3.846, c = 8.550 Å), and is 8.1 Å thick, with its lowest 57% of atoms held and Al outermost. In rev-vdW-DF2 it had the lowest surface energy of 23 endings of 9 low-index faces that aren't polar, each in its smallest cell, at chemical potentials midway between those of the film's equilibria with its two neighbouring solids. In rev-vdW-DF2's tests of this slab with Cl, CO and an adatom, a finer k-mesh than the energies' moved an energy of adsorption by up to 0.01 eV (0.7%), a wider cell (where the site was the same) by 0.01 eV (0.6%), and more held layers by 0.04 eV (2.3%), where the percentages are of those energies' mean size.", "method": "Plane-wave PAW DFT. rev-vdW-DF2 made the structures and vibrations, from starts that learned potentials proposed, and r²SCAN+rVV10, optB88-vdW and RPBE are single points on those structures. optB88-vdW is close kin to rev-vdW-DF2, so their agreement shows little, and RPBE has no dispersion, so it binds large fragments too weakly. A star marks what is adsorbed. Each fragment is alone in its cell on a clean face, where a film that grows is crowded and rough. Energies are electronic, with no zero-point energy unless they say so. The slab is Al66Ta18, with its lowest 48 atoms held, in a cell of 1.40 nm² by 25 Å, with a dipole correction. Its k-mesh is 2×2 shifted for structures and 3×3 for energies, which are extrapolated from a Gaussian smearing of 0.2 eV. Each energy had a search for lower electronic states. rev-vdW-DF2's also tested for a magnet, and the other methods have spin only where it found one. Free molecules and solids were relaxed in rev-vdW-DF2 too, in cells and meshes of their own, and each method has one cutoff for them and the slab. Atoms count as bonded within 1.22 times the sum of their covalent radii plus 0.1 Å, and hollows of different stacking aren't told apart. Wavenumbers are with the slab held still, so by the reduced mass the stretch of a bond to one of its atoms is too low, by up to about half where that atom is much the lighter.", "search": "The learned potential PET-MAD relaxed 40 starts, which were made by docking it at random sites. It then tried 16 changes to the lowest. Another learned potential relaxed 96 more starts. DFT relaxed 3 of the proposed structures.", "known_errors": ["Against 9 binding energies of H, O and small molecules on Ru, Rh and Ir, derived from measurements, the mean absolute error was 0.33 eV (29% of the mean size) in rev-vdW-DF2, 0.49 (43%) in r²SCAN+rVV10, 0.33 (29%) in optB88-vdW and 0.29 (25%) in RPBE. In rev-vdW-DF2, all of them were too strong. RPBE's error is mostly that of NH₃ and two alkanes, which it binds too weakly or not at all. In rev-vdW-DF2, 7 differences between them of over 0.2 eV (0.61 on average) were 25% off, and 100% had the right sign. So rev-vdW-DF2 missed our pass mark (0.2 eV and 25%, with differences under 50% off and 85% right in sign). Trends between faces are barely tested. No measured case had a halogen, a precursor or a large ligand, or was on Mo or a compound.", "In all 26 whole reactions that were checked against tabulated enthalpies (of metal halides, carbonyls and RuO₄), all four methods put the way from the gaseous precursor to the film too far uphill, by a mean 1.6 to 1.9 eV a molecule (47% to 57% of the mean size). Their spread doesn't show this error, and how it's shared among the steps is unknown.", "A random 75 early fragments were searched again, about three times as hard and from another seed. In rev-vdW-DF2 that found a state over 0.1 eV lower (3% of a mean formation energy) in 6 of them, by at most 0.8 eV. The larger ones among them had had about 50 to 65 starts on PET-MAD, where later ones have 112."], "first_starts_that_became_something_else_on_PET-MAD": {"AlH(CH3)* + H*": 2, "AlH* + CH3* + H*": 1}, "adsorption_energy_eV": {"reaction": "AlH2(CH3)(g) → AlH2(CH3)*", "rev-vdW-DF2": -2.18, "r²SCAN+rVV10": -2.46, "optB88-vdW": -2.13, "RPBE": -1.7, "range": "0.76 eV, 36% of their mean size (0.33 eV without RPBE)", "signs": "agree"}, "formation_energy_eV": {"reaction": "Al(solid) + CH4(g) + 0.5 H2(g) → AlH2(CH3)*", "rev-vdW-DF2": -0.6, "r²SCAN+rVV10": -0.71, "optB88-vdW": -0.72, "RPBE": -0.16, "range": "0.56 eV, 102% of their mean size (0.12 eV without RPBE)", "signs": "agree"}, "desorption": {"about": "Whole, by detailed balance with an ideal gas, assuming that every collision sticks with no barrier, on 15 sites a nm². It may react sooner. The adsorbate's atoms vibrate harmonically on a rigid slab, with imaginary modes and those under 50 cm⁻¹ raised to that, which understates the entropy of what is loosely bound.", "°C": [200, 300, 400], "rev-vdW-DF2_zero_point_change_on_adsorbing_eV": 0.09, "free_energy_of_adsorption_at_10_Pa_eV": {"rev-vdW-DF2": [-0.82, -0.55, -0.28], "r²SCAN+rVV10": [-1.1, -0.83, -0.56], "optB88-vdW": [-0.77, -0.5, -0.23], "RPBE": [-0.34, -0.07, 0.19]}, "log10_rate_constant_per_s": {"rev-vdW-DF2": [-4.7, -0.8, 1.9], "r²SCAN+rVV10": [-7.6, -3.2, -0.2], "optB88-vdW": [-4.1, -0.4, 2.3], "RPBE": [0.4, 3.4, 5.5], "range": [8.0, 6.6, 5.7], "range_without_RPBE": [3.5, 2.8, 2.5]}}, "in_rev-vdW-DF2": {"bonded": "Al to 2 Al and 1 Ta; H to 1 Al (×2)", "bonds_to_the_slab_Å": {"Al1–Al(s)": [2.64, 2.64], "Al1–Ta(s)": [2.8], "H6–Al(s)": [1.74], "H7–Al(s)": [1.74]}, "own_bonds_Å": {"Al1–C2": 1.97, "C2–H3": 1.1, "C2–H4": 1.1, "C2–H5": 1.1, "Al1–H6": 1.79, "Al1–H7": 1.79}, "bader_charge_e": -0.84, "bader_charges_e": {"Al1": 1.56, "C2": -0.7, "H3": 0.01, "H4": -0.01, "H5": -0.01, "H6": -0.85, "H7": -0.85}, "work_function_eV": {"clean": 4.01, "with_it": 4.1}, "d_band_centre_of_the_bonded_atoms_when_clean_eV": 0.47, "largest_move_of_a_slab_atom_Å": 0.12, "wavenumbers_cm-1": "65 96 114 178 199 218 468 623 634 640 665 1151 1165 1176 1306 1363 1395 1398 2922 2994 3015", "poses_and_their_eV_above_it_on_the_structures_mesh": [["Al to 2 Al and 1 Ta; H to 1 Al (×2)", 0.0], ["Al to 4 Al and 1 Ta; H to 1 Al (×2)", 0.11]], "structure_Å": "Al1 0.00 0.00 1.52; C2 0.00 1.02 3.21; H3 0.00 0.35 4.08; H4 -0.90 1.66 3.27; H5 0.88 1.67 3.27; H6 1.22 -1.30 1.76; H7 -1.21 -1.30 1.76; Ta(s) 0.00 0.50 -1.24; Al(s) 1.44 -1.68 0.08; Al(s) -1.44 -1.68 0.08"}, "run_times": ["a search for a fragment's poses with the learned potential PET-MAD (91 atoms): 352 s on 16 vCPUs (Intel Xeon).", "relaxations with a learned potential, and not DFT (91 atoms): 15 s on one shared H100.", "rev-vdW-DF2 relaxation of a slab, 4 runs (84 to 91 atoms): 35 to 124 s each on 16 vCPUs (AMD EPYC).", "rev-vdW-DF2 single point on a slab, with a search for lower electronic states, 3 runs (84 to 91 atoms): 18 to 302 s each on 16 vCPUs (AMD EPYC).", "r²SCAN+rVV10 single point on a slab, with a search for lower electronic states, 2 runs (84 to 91 atoms): 126 to 401 s each on 16 vCPUs (AMD EPYC, Intel Xeon).", "optB88-vdW single point on a slab, with a search for lower electronic states, 2 runs (84 to 91 atoms): 29 to 43 s each on 16 vCPUs (AMD EPYC).", "RPBE single point on a slab, with a search for lower electronic states, 2 runs (84 to 91 atoms): 28 to 121 s each on 16 vCPUs (AMD EPYC, Intel Xeon).", "rev-vdW-DF2 force constants of an adsorbate by finite differences in the DFT code, 2 runs (91 atoms): 315 to 675 s each on 16 vCPUs (AMD EPYC, Intel Xeon)."]}